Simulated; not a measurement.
{"formula": "TeSe2", "space_group": "R-3m", "property": "point defect", "of": {"defect": "As on Se's site"}, "method": {"name": "HSE06 supercell at one k-point, with the atoms held where r²SCAN+rVV10 left them after a search in PBEsol, and corrected for its size", "program": "VASP 6.6.1, with our DFT code for the band gap and the permittivities, and pydefect 0.10.1 for the correction", "known_error": "Only two deep acceptors' levels were checked, which were 0.06 and 0.13 eV deeper than measured."}, "notes": ["The remaining notes are on the crystal's structure and ground state.", "The ground state's two gaps alone don't show whether spin–orbit coupling has inverted the bands.", "With spin–orbit coupling a gap in r²SCAN+rVV10 is usually too narrow, unless the bands are inverted, so it needn't be nearer the real one than the gap without."], "caution": "Some of these results are doubtful; see the notes after them.", "values": {"host_band_gap_eV": 0.41}, "structure": {"cell": {"a": 3.937, "c": 18.792}, "sites": [["Te", "3a", 0, 0, 0], ["Se", "6c", 0, 0, 0.2448]], "relaxed_in": "r²SCAN+rVV10", "starting_structure": "a calculated one from the Alexandria database"}, "ground_state": {"method": "r²SCAN+rVV10", "program": "our DFT code", "energy_above_hull_meV_per_atom": 19, "magnetic_order": "none"}, "notes_on_the_results": {"notes": ["Charges from +3 to −1 were calculated, in a supercell of 48 atoms whose images lie 11.0 Å apart. There, at one mean-value k-point, away from Γ, VASP relaxed 19 defect structures with PBEsol, and then, with r²SCAN+rVV10, the best at each charge that the defect held. A relaxation stops, often at its first step in the second functional, once it is predicted to gain under 4 meV more in the first or 8 meV in the second, and that gain is counted. One that runs out of steps may have up to 50 meV left. The size correction (after Kumagai and Oba) uses a static permittivity of 10 to 165 by axis, from our DFT code's perturbation theory with r²SCAN. That functional gives this crystal a direct gap of only 0.25 eV, so the permittivity is a rough one, from a coarse k-mesh that avoids the points of high symmetry.", "VASP then ran HSE06 on five of the defect's structures and on the perfect cell, with the atoms held. Those are the states that were stable in r²SCAN or might become so, and the hybrid hasn't tested any other charge. The valence-band top is the perfect cell's highest level, moved by r²SCAN's step from its k-point to the true top, and the gap of 0.4 eV is HSE06's by our DFT code. These values leave out spin–orbit coupling, which narrows the ground state's gap by 0.12 eV.", "A carrier is widely spread in the hybrid. In so small a cell its exchange with itself and the size correction then make its level too deep, so that isn't settled.", "As the Fermi level rises through the gap, the defect's charge seems to go from +3 to +2, then +1, then 0. (+3/+2) isn't settled, and came out 0.36 eV above the valence-band top and 0.04 eV below the conduction-band bottom. (+2/+1) isn't settled: at a charge of +1, a further electron may well be held like the one before it, but this method can't show by how much. (+1/0) isn't settled: at a charge of +1, a further electron may well be held like the one before it, but this method can't show by how much. It isn't known whether the defect can turn negative.", "Counting from the valence-band top, the study from r²SCAN+rVV10's energies, in the same gap, has (+3/+2) at 0.20 eV; (+2/−1) unsettled at 0.22 eV.", "At a charge of +2, with one unpaired electron and 67% of the atoms' spin on three Te, one As and two Se, it has 5 Se at 2.43 to 2.80 Å, where Se had 3 Te at 2.82 Å (of which 3 Te are now 3.93 to 5.48 Å away), and lies 2.9 Å off the site. At a charge of +3, it has 2 Se at 2.41 to 2.48 Å, where Se had 3 Te at 2.82 Å (of which 3 Te are now 3.22 to 4.98 Å away), and lies 2.2 Å off the site.", "At a charge of +2 a carrier has a wide orbital, which in so small a cell gains up to 0.10 eV too much by exchange with itself, so it may be bound that much less.", "These further numbers aren't settled. By HSE06's own states, at +3, +2, +1, 0 and −1, the metastable (+1/0) lies 0.05 eV above the valence-band top, and (+2/+1) lies 0.81 eV inside the conduction band. The energy of so spread an electron depends on the cell. At its one k-point, the perfect crystal's lowest empty level lies 0.90 eV above the conduction-band bottom, and the electron gains up to 0.10 eV by exchange with itself. The energy of so spread a hole depends on the cell. At its one k-point, the perfect crystal's highest filled level lies 0.15 eV below the valence-band top, and the hole gains up to 0.10 eV by exchange with itself.", "At a charge of +2 and +3 it has moved so far that it is really an interstitial beside a vacancy. Only the nearest neighbours are listed, so longer bonds may be left out.", "The remaining notes are on the crystal's structure and ground state.", "The crystal lies 19 meV per atom above another structure of this formula, one from the Materials Project in space group C2, whose strongest bonds, judged by their lengths, form chains.", "In r²SCAN+rVV10, a gap as narrow as this crystal's is often half the real one, or less."]}, "run_times": {"this_property": ["Our DFT code, r²SCAN single point, 2 runs (3 atoms): 6 s (108 k-points) and 6 s (500 k-points) on 4 vCPUs (AMD EPYC).", "Our DFT code, r²SCAN single point with band energies, 5 runs (3 atoms, 256 k-points): from 5 s (bands at 15 k-points) to 9 s (bands at 156 k-points) on 4 vCPUs (AMD EPYC), summing to 31 s.", "Our DFT code, HSE06 single point with band energies, 2 runs (3 atoms, 196 k-points, bands at 3 k-points): 26 to 27 s each on 16 vCPUs (AMD EPYC).", "Our DFT code, r²SCAN DFPT permittivity and Born charges with their ground state (3 atoms, 108 k-points): 91 s on 4 vCPUs (AMD EPYC).", "Our DFT code, r²SCAN DFPT Γ-point phonons with their ground state (3 atoms, 108 k-points): 2.6 min on 4 vCPUs (AMD EPYC).", "pydefect, finite-size charge corrections, 24 runs: 2 to 4 s each on 4 vCPUs, summing to 82 s.", "Its runs, timed or not, include those on the perfect crystal, and the semilocal search for the defect's structures."]}}